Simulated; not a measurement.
{"formula": "MnInAlTe4", "space_group": "I-4", "property": "electric field gradients and quadrupole couplings", "method": {"name": "r²SCAN+rVV10", "program": "dft", "known_error": "In our tests on 74 crystals, none a known magnet or with a U, 83 quadrupole couplings lay typically 10% from the measured ones, but small ones can be far off, and in four salts with nearly degenerate d orbitals Fe's Mössbauer splittings were mostly 1.6 to 3 times too large."}, "notes": ["The gradients are for atoms at rest. Vzz is the tensor's principal value of largest size. A coupling is the size of eQVzz/h, for the isotope's tabulated quadrupole moment Q (Stone, IAEA, INDC(NDS)-0833, 2021).", "Spin–orbit coupling is left out, which can move the gradients at and beside In and Te. In our tests it moved some heavy elements' by next to nothing, and Bi's in Bi₂Se₃ by over half.", "The gradients are those of the magnetic state, whose order, uneven filling of the orbitals or slight distortion can give a site a gradient or an asymmetry that the structure's symmetry forbids. Where it makes a site's atoms differ, the largest is given. An NQR line leaves out the hyperfine field of that order, which would split it.", "The remaining notes are on the crystal's structure and ground state.", "Without a U, the gap in r²SCAN+rVV10 of a compound with moments on an open d shell can be several times too narrow.", "With spin–orbit coupling a gap in r²SCAN+rVV10 is usually too narrow, so it needn't be nearer the real one than the gap without.", "r²SCAN+rVV10 can choose the wrong magnetic order, or give one to a crystal that really has none."], "structure": {"cell": {"a": 6.228, "c": 11.97}, "sites": [["Mn", "2a", 0, 0, 0], ["In", "2b", 0, 0, 0.5], ["Al", "2c", 0, 0.5, 0.25], ["Te", "8g", 0.2363, 0.2533, 0.8603]], "relaxed_in": "r²SCAN+rVV10", "starting_structure": "a calculated one, made by putting other elements into a structure from the Materials Project or the Crystallography Open Database and relaxing it with the learned potential PET-OMat"}, "values": {"sites": {"Mn": {"Vzz_1e21_V_per_m2": -0.49, "asymmetry": 0.02, "isotope": "55Mn", "quadrupole_coupling_size_MHz": 3.94, "highest_NQR_line_MHz": 1.18}, "In": {"Vzz_1e21_V_per_m2": -0.75, "asymmetry": 0.07, "isotope": "115In", "quadrupole_coupling_size_MHz": 14.0, "highest_NQR_line_MHz": 2.33}, "Al": {"Vzz_1e21_V_per_m2": 0.46, "asymmetry": 0.0, "Vzz_axis": "along c", "isotope": "27Al", "quadrupole_coupling_size_MHz": 1.62, "highest_NQR_line_MHz": 0.486}, "Te": {"Vzz_1e21_V_per_m2": -27.4, "asymmetry": 0.71}}}, "ground_state": {"method": "r²SCAN+rVV10", "program": "dft", "energy_above_hull_meV_per_atom": 0, "magnetic_order": "antiferromagnetic"}, "notes_on_the_results": {"notes": ["By Löwdin's projections, Al's p orbital along the axis of Vzz holds 0.62 electrons, and the two across it 0.62 each on average. These counts move charge from anions to cations, so they compare only between sites with like neighbours, and to about 0.03 electron. In our tests an imbalance of under 0.2 electron followed the gradient poorly."]}, "run_times": {"this_property": ["r²SCAN+rVV10 single point with electric field gradients (14 atoms, 108 k-points, spin-polarised): 57 s on 16 vCPUs (AMD EPYC).", "r²SCAN+rVV10 single point (14 atoms, 108 k-points, spin-polarised): 71 s on 16 vCPUs (AMD EPYC).", "Together these used 34 vCPU-minutes."]}}